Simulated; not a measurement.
{"formula": "V2WO6", "space_group": "P4_2/mnm", "property": "a calculation that gave no result", "of": {"calculation": "a search for hops in a learned potential", "settings": {"ion": "O", "by": "interstitial"}}, "method": {"name": "a search for hops in a learned potential, for the crystal as relaxed in r²SCAN+U (U = 1 eV on V and 3 eV on W)", "program": "UPET 0.3.1, and the DFT code"}, "notes": ["The remaining notes are on the crystal's structure and ground state.", "In our tests on oxides, the gap in r²SCAN with a U missed measured ones by 0.5 eV on average, and was about as often too wide as too narrow.", "r²SCAN+U can choose the wrong magnetic order, or give one to a crystal that really has none."], "structure": {"cell": {"a": 4.627, "c": 8.963}, "sites": [["V", "4e", 0, 0, 0.3345], ["W", "2a", 0, 0, 0], ["O", "4f", 0.2924, 0.2924, 0], ["O", "8j", 0.3025, 0.3025, 0.3408]], "relaxed_in": "r²SCAN+U (U = 1 eV on V and 3 eV on W)", "starting_structure": "a measured one from the Crystallography Open Database"}, "ground_state": {"method": "r²SCAN+U", "program": "dft", "energy_above_hull_meV_per_atom": 0, "magnetic_order": "antiferromagnetic"}, "notes_on_the_results": {"notes": ["No barrier is given for interstitial O, since the search in the learned potential failed to reach the saddle of a hop that may decide the barrier. So DFT had no sound path to calculate. The search ran in the learned potential PET-OMat, in a supercell of 72 atoms that repeats every 9.3 Å, with the crystal's lattice held. The interstitial and its saddles were then relaxed again in a cell of 288 atoms (13.1 Å), whose energies are given. The potential has no notion of charge. The interstitial can rest in several forms. Form A is a pair of O atoms 2.16 Å apart that share one O2 site. Form B, which is 0.52 eV higher, is at (0.18, 0.59, 0.00), with 1 W at 1.93 Å and 2 V at 2.02 Å. Form C, which is 0.41 eV higher, is at (0.00, 0.50, 0.25), with 4 V at 2.17 Å and 4 O at 2.30 Å. Energies are counted from the interstitial's lowest form. The interstitial's lowest hops are one from form A to form C, in which 2 atoms move together, by 1.10 and 1.10 Å, with its saddle at 0.63 eV; one from form A to form A, in which 3 atoms move together, by 1.53, 1.10 and 1.10 Å, at 0.66 eV; one from form A to form B, in which 2 atoms move together, by 1.70 and 1.10 Å, at 0.86 eV. Of 17 candidate hops, 4 were followed to a saddle, and 1 of those proved to be several hops in a row. As the potential relaxes them, without DFT, the hops that it followed to a saddle cross the crystal in the ab plane at 0.63 eV, which is at best an upper limit. That figure doesn't count as a value. Halfway along, and roughly relaxed by the potential in the smaller cell, one hop whose saddle wasn't reached lies at 0.62 eV. The search broke down there, so that is no result. Its band had its highest image at 47.74 eV when given up, which is no result either. Every barrier, place, length and energy here, but the perfect crystal's, comes from structures that the learned potential relaxed and DFT didn't. Fixed settings of the search for hops, unless a run says otherwise: BFGS relaxes the defect's forms to 0.015 eV/Å or for 150 steps, whichever comes first. Each hop is first relaxed halfway along, in up to 5 of the roomiest ways past the atoms in between. Only hops that may bear on a barrier, and a few more, get a band, by one of those ways. Another way gets one only if its middle lies below that band's top, so a lower way can be missed. A band starts with 5 to 9 images between its ends, and has springs of 1 eV/Å² and the improved tangent. FIRE moves it to 0.3 eV/Å or for 25 steps, and then, with its top image climbing and looser limits for the others, to 0.04 eV/Å or for 80 steps. A band that passes a resting place is split there. A top image that hasn't settled is then moved on its own, by BFGS. A hop is given up if its ends relax to other places, if over 0.12 eV/Å is left on its top image, or if an atom jumps over 2.2 Å between images. In a larger cell BFGS relaxes each form and saddle to 0.01 eV/Å or for 110 steps, with a saddle kept from moving along its band. Any band still running 120 minutes into the search is stopped, and so is any relaxation at 180 minutes. Within one search, any second potential only recalculates the energies, with no atom moved, and its figures aren't given here."]}, "run_times": {"this_calculation": ["The learned potential PET-OMat, relaxations and nudged elastic bands for an interstitial's hops, then single points of the smaller cell in MACE-MPA-0 (73 atoms, at least 4 paths, minima and saddles relaxed again with 289 atoms): 21 min on 16 vCPUs (AMD EPYC)."]}}